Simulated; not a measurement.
{"formula": "KNi(SO4)2", "space_group": "P-3", "property": "refractive index and optical absorption", "method": {"name": "r²SCAN+U by independent particles, moved to HSE06's gap, without excitons, local fields, phonons or spin–orbit coupling", "program": "dft", "known_error": "We have no test on magnets, and in our tests on 54 other crystals with direct gaps over 1.2 eV, it missed the refractive index measured below the gap by 3% on average."}, "notes": ["HSE06 can hold up moments and open a false gap in a compound that is really a metal, as many with one d electron or a mixed valence are.", "The onsets share the error of HSE06's gap. In our tests on 44 magnetic insulators of 3d metals, HSE06 missed the measured gap, mostly an edge of absorption, by 0.7 eV on average, and was usually too wide.", "The remaining notes are on the crystal's structure and ground state.", "In our tests on oxides of divalent Mn or Ni, the gap in r²SCAN with a U was mostly too narrow, by up to 1.8 eV.", "r²SCAN+U can choose the wrong magnetic order, or give one to a crystal that really has none."], "caution": "Some of these results are doubtful; see the notes after them.", "structure": {"cell": {"a": 4.745, "c": 7.998}, "sites": [["K", "1a", 0, 0, 0], ["Ni", "1b", 0, 0, 0.5], ["S", "2d", "1/3", "2/3", 0.29], ["O", "2d", "1/3", "2/3", 0.1076], ["O", "6g", 0.0529, 0.3559, 0.3494]], "relaxed_in": "r²SCAN+U (U = 2.4 eV on Ni)", "starting_structure": "a calculated one from the Alexandria database"}, "values": {"refractive_index_at_long_wavelengths": 2.32, "electronic_permittivity": 5.55, "refractive_index_at_589_nm": 0.9, "refractive_index_at_589_nm_by_polarisation": {"across c": 0.5, "along c": 0.77}, "birefringence_at_long_wavelengths": 0.958, "birefringence_at_589_nm": 1.355, "abbe_number": null, "onset_of_direct_absorption_at_1_per_μm_eV": 1.24, "onset_above_band_gap_eV": 0.09, "onset_of_direct_absorption_at_10_per_μm_eV": 1.46, "direct_absorption_at_589_nm_per_μm": 27, "efficiency_of_an_ideal_solar_cell_0.5_μm_thick_by_direct_absorption_percent": 29.2}, "ground_state": {"method": "r²SCAN+U", "program": "dft", "energy_above_hull_meV_per_atom": 54, "magnetic_order": "antiferromagnetic"}, "notes_on_the_results": {"notes": ["Every transition is moved up by 0.96 eV, which makes the least direct gap 1.22 eV, as in HSE06. The band gap in HSE06 is 1.15 eV, and without phonons nothing is absorbed between the two.", "The transition across r²SCAN+U's least direct gap is forbidden or nearly so: its Kane energy 2|p|²/m is under 0.01 eV. No transition at that point up to 3.0 eV higher has a mean Kane energy of 1 eV.", "The polarisations' onsets lie close together: their spread, from where one reaches 1 per μm to where all do, is 0.03 eV.", "Up to 8 eV, the mean ε₂, smoothed by 0.1 eV, has 5 peaks, of which the lowest in energy and the most prominent are 15 at 1.6 eV, 1.3 at 3.4 eV, 1.3 at 5.1 eV and 1.1 at 6.9 eV.", "Light of 589 nm lies above the direct gap, so the index there is the real part of a complex one, which we haven't tested and which can change fast with the wavelength. The mean index doesn't rise from 656 nm to 486, where it is 1.60 and 0.94, so it has no Abbe number.", "The mean indices, the absorption, its onsets and the efficiency are from n and k averaged over the three principal polarisations, whose permittivities are the eigenvalues of the complex tensor. The electronic permittivity is the mean of those eigenvalues in the static limit, and so needn't be the mean index squared. At 589 nm the three polarisations have indices of 0.26, 0.85 and 1.59, and coefficients 4πk/λ of 47, 30 and 3.0 per μm. The calculated state has less symmetry than the space group, so the principal polarisations aren't those that the space group singles out, and this spectrum is that of one domain. A figure across c is from ε averaged over that plane. Where the polarisations differ much, a real film or powder can be far from their mean, depending on its grains' size and orientation. For the first polarisation, ε₁ is negative, and a flat face would reflect 84% of the light, so the coefficient says how fast light dies away inside the crystal, and not how much of a beam is absorbed. Strong transitions at lower photon energies push at least one polarisation's ε₁ near or below zero there. Local fields and those transitions' lifetimes would move and weaken that resonance, so the values at this wavelength are only rough.", "Sunlight (AM1.5G) offers 42.6 mA/cm² above the band gap of 1.15 eV, of which a film 500 nm thick on a mirror, with no reflection at its front, absorbs 37.3 by direct transitions. With only the radiative loss of a perfect absorber with that gap, a film's efficiency would be 29.2%. That is as uncertain as the absorption near the edge.", "The shift exceeds the gap that it corrects, so the strength of the absorption near the edge is uncertain. Where that absorption is strong, the index is uncertain too, even at long wavelengths. In a magnet one shift for all transitions is crude, and those within an ion's own shell, which colour many such crystals, are missing. Its magnetic order, with its orbitals, has less symmetry than the given structure, and so adds to any difference between polarisations. Domains, or warmth, would average that part out.", "The order of its spins splits polarisations that the given structure makes alike, so the spread of the onsets is unsure, and the birefringence may owe something to that order.", "The remaining notes are on the crystal's structure and ground state.", "A distortion to a lower symmetry strains the crystal by up to 1.9% and shifts atoms by up to 0.05 Å, which is averaged out in the structure that is given."]}, "run_times": {"this_property": ["HSE06 single point with band energies (24 atoms, 45 k-points, bands at 8 k-points, spin-polarised): 3.5 min on 16 vCPUs (Intel Xeon).", "r²SCAN+U single point with independent-particle optics (24 atoms, 128 k-points, 166 bands, k·p interpolation between the k-points, spin-polarised): 1.7 min on 16 vCPUs (Intel Xeon).", "r²SCAN+U single point with independent-particle optics (24 atoms, 128 k-points, 1 k-point for the optics, 38 empty bands, spin-polarised): 70 s on 16 vCPUs (Intel Xeon).", "Together these used 1.7 vCPU-hours."]}}